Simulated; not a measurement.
{"formula": "LaMg3Al2", "space_group": "Immm", "property": "orbital make-up of the electronic states", "method": {"name": "r²SCAN, with Löwdin's projections of the states", "program": "our DFT code", "known_error": "In our tests on 61 crystals, our DFT code and VASP agreed within 0.05 eV on a centre and 1 point on a share nine times in ten, but another choice of orbitals often changes a share by 10 to 60% of itself, and typically moves a centre by 0.1 eV, or by 0.3 for an early metal's d and 0.7 for a metal's p."}, "notes": ["Our DFT code projects the states on free atoms' orbitals, made orthogonal by Löwdin's method, and our own script averages over energy, so counts and shares are approximate.", "A shell's centre is the mean energy of the middle 80% of its filled states, over all its element's atoms, and its marks are the means around their 10% and 90% points. Its count includes its share of the bonds, so a formally empty shell has one too.", "Energies are from the Fermi level, and states are counted down to −12 eV, or −17 for La 5d and Al 3p. A shell may have gaps between its marks, so its centre is a mean and needn't be a level. Weight in a distant band can pull a mark far out, and the centre too.", "Densities of states are of both spins, and are converged to about 5%, except beside narrow peaks and in dips. Those at the Fermi level are averaged over about 0.1 eV, so beside a steep edge they take in its tail.", "The rest of the states lies in shells that aren't named, such as most elements' outer s, or in no orbital, as between the atoms. Most metals' empty p shells aren't projected on, so their neighbours' counts and shares take in part of that weight.", "The d shell of La is wide enough to take in part of the neighbours' states, so its weight in the filled states and at the Fermi level can be too high.", "The f shell of La is empty in the free atom, so its count is mixed in from other states, and its weight in the filled states and at the Fermi level depends much on the projection."], "structure": {"cell": {"a": 4.689, "b": 8.497, "c": 14.692}, "sites": [["La", "4i", 0, 0, 0.1329], ["Mg", "4g", 0, 0.3329, 0], ["Mg", "8l", 0, 0.1937, 0.3339], ["Al", "4h", 0, 0.3512, 0.5], ["Al", "4j", 0.5, 0, 0.3045]], "relaxed_in": "r²SCAN", "starting_structure": "a calculated one from the Alexandria database"}, "values": {"filled_shells": {"La 5d": {"electrons_per_atom": 2.6, "centre_eV": -1.91, "lower_mark_eV": -4.9, "upper_mark_eV": -0.5}, "La 4f": {"electrons_per_atom": 0.1, "centre_eV": -1.26, "lower_mark_eV": -3.2, "upper_mark_eV": -0.3}, "Al 3p": {"electrons_per_atom": 3.1, "centre_eV": -1.97, "lower_mark_eV": -4.2, "upper_mark_eV": -0.7}}, "states_at_the_fermi_level_per_eV_per_atom": 0.24, "mean_states_per_eV_per_atom_in_ranges_from_the_fermi_level": {"−1.5 to 0 eV": 0.54, "−0.3 to 0 eV": 0.19, "0 to 0.3 eV": 0.33, "0 to 1.5 eV": 0.56}, "shares_at_the_fermi_level_percent": {"La 5d": 37, "Al 3p": 35, "La 4f": 4, "the rest": 24}, "states_at_the_fermi_level_per_eV_per_atom_of_its_element": {"La 5d": 0.53, "La 4f": 0.054, "Al 3p": 0.25}}, "ground_state": {"method": "r²SCAN", "program": "our DFT code", "energy_above_hull_meV_per_atom": 88, "magnetic_order": "none"}, "notes_on_the_results": {"notes": ["Within 1.5 eV of the Fermi level the density of states, per eV and atom and averaged over about 0.1 eV, is highest (0.83) at +1.45 eV. Within 1.5 eV of the Fermi level it is lowest (0.19) at −0.20 eV."]}, "run_times": {"this_property": ["Our DFT code, r²SCAN single point with density of states (12 atoms, 8×8×8 k-mesh, 15×15×15 k-mesh for the density of states): 52 s on 16 vCPUs (AMD EPYC)."]}}